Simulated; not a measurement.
{"formula": "Cd0.25Mn0.75Se", "space_group": "P6_3mc", "property": "random alloy", "of": {"alloy": "Cd1-xMnxSe", "x": 0.75}, "method": {"name": "r²SCAN+rVV10 on a special quasirandom cell of 64 atoms, at 0 K and without the entropy of mixing; the gap is HSE06's without spin–orbit coupling, from that cell's highest filled level to its lowest empty one", "program": "The DFT code, and icet 4.0 for the arrangement", "known_error": "In our tests on eight chalcogenides of divalent manganese, HSE06 missed the measured gap by 0.3 eV on average, and was about 1 eV too narrow in the one oxide."}, "notes": ["The gap is that of one small arrangement, whose outermost levels may lie on a few atoms, so it can differ in a larger cell.", "The cell's spins were started in the antiferromagnetic order that was found for MnSe. No other start was tried, so a lower state may exist, and a real alloy's spins may be disordered. The mixing energy is taken from each end member's own lowest state, which for CdSe has no moments.", "Without a U, r²SCAN's gap in a compound with moments on an open d shell can be several times too narrow, or missing.", "r²SCAN+rVV10 can choose the wrong magnetic order for an end member, or give one to a crystal that really has none.", "The distances are means over each shared site's 4 nearest atoms.", "The formation energy is relative to hcp Cd, antiferromagnetic δ-Mn (lower in r²SCAN+rVV10 than its usual form) and trigonal Se."], "structure": {"cell": {"a": 4.161, "c": 6.82}, "sites": [[{"Cd": 0.25, "Mn": 0.75}, "2b", "1/3", "2/3", 0], ["Se", "2b", "1/3", "2/3", 0.3742]], "relaxed_in": "r²SCAN+rVV10", "starting_structure": "one between the relaxed CdSe and MnSe, both begun in the structure of CdSe, which is a measured one from the Crystallography Open Database"}, "values": {"band_gap_eV": 2.77, "mixing_energy_meV_per_atom": 3.8, "interaction_parameter_eV_per_shared_site": 0.041, "formation_energy_eV_per_atom": -0.855, "net_spin_moment_μB_per_atom": 0.0, "mean_sizes_of_spin_moments_in_atomic_spheres_μB": {"Mn": 4.25}, "density_g_per_cm3": 4.82, "volume_Å3_per_atom": 25.56, "volume_above_vegards_law_percent": 0.1, "mean_nearest_neighbour_distances_Å": {"Cd–Se": 2.64, "Mn–Se": 2.52}}, "ground_state": {"method": "r²SCAN+rVV10", "program": "dft", "energy_above_hull_meV_per_atom": 24}, "notes_on_the_results": {"notes": ["Among measured and predicted phases the hull is of MnSe (P6_3/mmc) and CdSe (P6_3mc), and lies 20 meV per atom below the end members in this structure, from which the mixing energy is taken.", "The search for the arrangement kept half of the Mn atoms on the sites of each direction of spin, as a random alloy has them on average.", "The structure is the supercell's average, in CdSe's symmetry, and the atoms lie up to 0.16 Å from its sites. A learned potential took the relaxation's first steps, and DFT finished it."]}, "run_times": {"this_property": ["r²SCAN+rVV10 single point, 2 runs (4 atoms): 6 s (486 k-points) and 10 s (108 k-points, spin-polarised) on 4 vCPUs (AMD EPYC).", "r²SCAN+rVV10 single point (64 atoms, 3×3×3 k-mesh, spin-polarised): 4.4 min on 16 vCPUs (Intel Xeon).", "r²SCAN+rVV10 relaxation (4 atoms, 108 k-points, 5 steps): 6 s on 4 vCPUs (AMD EPYC 9R45).", "r²SCAN+rVV10 relaxation (64 atoms, 8 k-points, spin-polarised, 4 steps): 5.2 min on 16 vCPUs (Intel Xeon).", "r²SCAN+rVV10 single point with band energies, 2 runs (4 atoms, 108 k-points): 7 s (bands at 3 k-points) and 12 s (bands at 64 k-points) on 4 vCPUs (Intel Xeon).", "r²SCAN+rVV10 single point with band energies, 2 runs (64 atoms, 3×3×3 k-mesh, spin-polarised): 15 min (bands at 29 k-points) and 20 min (bands at 53 k-points) on 16 vCPUs (Intel Xeon).", "The learned potential PET-OMat, first guess at the structure, which DFT may not use (4 atoms): 9 s on 4 vCPUs (AMD EPYC).", "r²SCAN+rVV10 single point, 11 runs (spin-polarised): from 7 s (4 atoms, 144 k-points, light settings) to 27 s (8 atoms, 192 k-points) on 4 vCPUs (AMD EPYC), summing to 2.3 min.", "r²SCAN+rVV10 relaxation (4 atoms, 245 k-points, spin-polarised, 5 steps): 16 s on 4 vCPUs (AMD EPYC).", "r²SCAN+rVV10 relaxation (8 atoms, 48 k-points, spin-polarised, 5 steps): 9 s on 16 vCPUs (AMD EPYC).", "r²SCAN+rVV10 single point with band energies, 3 runs (8 atoms, 192 k-points, spin-polarised): from 9 s (bands at 7 k-points) to 15 s (bands at 78 k-points) on 16 vCPUs (AMD EPYC), summing to 36 s.", "The learned potential PET-OMat, relaxations of the shaken end members, with the choice of their supercell (64 atoms): 28 s on 4 vCPUs (AMD EPYC).", "icet and the learned potential PET-OMat, search for a special quasirandom structure, and its relaxation to start DFT from, 2 runs (64 atoms): 28 to 47 s each on 4 vCPUs (AMD EPYC).", "HSE06 single point with band energies (64 atoms, 4 k-points, bands at 2 k-points, spin-polarised): 33 min on 32 vCPUs (Intel Xeon).", "Together these used 30 vCPU-hours.", "Its runs, timed or not, include those on its pure end members."]}}